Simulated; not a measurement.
{"formula": "WS2", "space_group": "P-6m2", "property": "piezoelectric response", "method": {"name": "r²SCAN+rVV10, from the Berry phases and stresses of strained cells, the Born charges and the vibrations at Γ, at 0 K, with the response to a field in r²SCAN", "program": "dft", "known_error": "In our tests of r²SCAN on three crystals like wurtzite, d₃₃ was 2 to 20% from the measured one, and a soft crystal's coefficients, or those whose electrons' and atoms' parts largely cancel, can be much further off."}, "notes": ["The coefficients are the independent ones of one domain, in Voigt's notation, with x along a and y in the plane of a and b. e is for a held strain, and d for a free crystal. Both change sign in the inverted crystal.", "The values leave out spin–orbit coupling.", "The remaining notes are on the crystal's structure and ground state.", "The gap in r²SCAN+rVV10 is typically 20 to 30% too narrow, by our tests."], "caution": "Some of these results are doubtful; see the notes after them.", "structure": {"cell": {"a": 3.169, "c": 19.319}, "sites": [["W", "1a", 0, 0, 0], ["W", "2h", "1/3", "2/3", 0.3233], ["S", "2g", 0, 0, 0.2424], ["S", "2g", 0, 0, 0.4042], ["S", "2h", "1/3", "2/3", 0.0809]], "relaxed_in": "r²SCAN+rVV10", "starting_structure": "a calculated one from the Alexandria database"}, "values": {"largest_longitudinal_e_C_per_m2": null, "largest_longitudinal_d_pC_per_N": null, "largest_shear_d_pC_per_N": null, "size_of_hydrostatic_d_pC_per_N": null, "largest_longitudinal_g_mV_m_per_N": null, "largest_thickness_coupling_k2_percent": null, "largest_shear_thickness_coupling_k2_percent": null, "largest_clamped_film_e31f_C_per_m2": null, "largest_harvesting_figure_GPa": null, "e_C_per_m2": null, "d_pC_per_N": null}, "ground_state": {"method": "r²SCAN+rVV10", "program": "dft", "energy_above_hull_meV_per_atom": 8, "magnetic_order": "none"}, "notes_on_the_results": {"notes": ["No reliable coefficients were found. With the atoms free, the lowest eigenvalue of the elastic constants, which counts a shear's constant twice, is −324.9 GPa, and still −12.7 GPa with the vibrations and strains stiffened by their likely error, so in this method the structure is mechanically unstable. The lowest eigenvalue belongs to the strain ε₄, with x along a and y in the plane of a and b. What the strained cells gave in r²SCAN+rVV10 follows. Those numbers are for a cell that is held in this shape, and don't count as results. Elastic constants, with the atoms free and no field: C₁₁ = 249, C₁₂ = 56.9, C₁₃ = 7.8, C₃₃ = 43.3 and C₄₄ = −162 GPa. Piezoelectric stress coefficient, with x along a and y in the plane of a and b: e₂₂ = 0.11 C/m².", "The lowest vibration at Γ, at 5 cm⁻¹, is too near zero to tell whether the crystal would distort.", "The remaining notes are on the crystal's structure and ground state.", "The crystal lies 8 meV per atom above another structure of this formula, a measured one (COD 9012191) in space group P6_3/mmc."]}, "run_times": {"this_property": ["r²SCAN+rVV10 finite-difference Γ-point phonons with their ground state (9 atoms, 162 k-points): 37 s on 16 vCPUs (AMD EPYC).", "r²SCAN DFPT permittivity and Born charges with their ground state (9 atoms, 162 k-points, further k-points of its own for the field's response): 20 s on 16 vCPUs (AMD EPYC).", "r²SCAN+rVV10 single point with Berry-phase polarisation, 5 runs (9 atoms, 242 k-points): 15 to 27 s each on 4 vCPUs (AMD EPYC), summing to 98 s.", "Together these used 22 vCPU-minutes."]}}